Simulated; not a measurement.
{"formula": "Na4PuO5", "space_group": "I4/m", "property": "orbital make-up of the electronic states", "method": {"name": "r²SCAN+U (U = 1 eV on Pu), with Löwdin's projections of the states", "program": "dft", "known_error": "We haven't tested it with a U on an f shell, and without a U another choice of orbitals often changes a share by 10 to 60% of itself, and typically moves a centre by 0.1 eV, or by 0.3 for an early metal's d and 0.7 for a metal's p."}, "notes": ["The DFT code projects the states on free atoms' orbitals, made orthogonal by Löwdin's method, and our own script averages over energy, so counts and shares are approximate.", "A shell's centre is the mean energy of the middle 80% of its filled states, over all its element's atoms, and its marks are the means around their 10% and 90% points. Its count includes its share of the bonds, so a formally empty shell has one too.", "What a shell has below the lowest energy that is counted, as in the 2s bands of N, O and F, is left out, so its count can be short.", "Energies are from the valence-band top, and states are counted down to −12 eV. A shell may have gaps between its marks, so its centre is a mean and needn't be a level. Weight in a distant band can pull a mark far out, and the centre too.", "The U lowers the filled states of the shell that it acts on and raises the empty ones, so these figures depend on its size.", "In reality the 5f states of Pu are much changed by spin–orbit coupling and by correlation, which are left out, so their figures are only a rough guide.", "The shares of the highest filled and the lowest empty state are means over any states that are degenerate with them. Those within 0.3 eV can differ, since a flatter band nearby can outweigh that state.", "The rest of the states lies in shells that aren't named, such as most elements' outer s, or in no orbital, as between the atoms. Most metals' empty p shells aren't projected on, so their neighbours' counts and shares take in part of that weight.", "The d shell of Pu is wide enough to take in part of the neighbours' states, so its weight in the filled states can be too high.", "The remaining notes are on the crystal's structure and ground state.", "With spin–orbit coupling a gap in r²SCAN+U is usually too narrow, so it needn't be nearer the real one than the gap without.", "r²SCAN+U can choose the wrong magnetic order, or give one to a crystal that really has none."], "caution": "The crystal's structure or ground state is in some doubt; see the notes after the results.", "structure": {"cell": {"a": 7.439, "c": 4.638}, "sites": [["Na", "8h", 0.1991, 0.4029, 0], ["Pu", "2a", 0, 0, 0], ["O", "2b", 0, 0, 0.5], ["O", "8h", 0.0782, 0.7432, 0]], "relaxed_in": "r²SCAN+U (U = 1 eV on Pu)", "starting_structure": "a calculated one, made by putting other elements into a structure from the Materials Project or the Crystallography Open Database and relaxing it with the learned potential PET-OMat"}, "values": {"filled_shells": {"Pu 6d": {"electrons_per_atom": 1.7, "centre_eV": -3.37, "lower_mark_eV": -3.9, "upper_mark_eV": -2.6}, "Pu 5f": {"electrons_per_atom": 4.7, "centre_eV": -1.95, "lower_mark_eV": -3.1, "upper_mark_eV": -0.4}, "O 2p": {"electrons_per_atom": 4.8, "centre_eV": -2.28, "lower_mark_eV": -3.7, "upper_mark_eV": -0.9}}, "shares_within_0.3_eV_of_the_valence_band_top_percent": {"Pu 5f": 49, "O 2p": 47, "the rest": 4}, "shares_within_0.3_eV_of_the_conduction_band_bottom_percent": {"Pu 5f": 78, "O 2p": 18, "the rest": 3}, "shares_of_the_highest_filled_state_percent": {"O 2p": 48, "Pu 5f": 48, "the rest": 4}, "shares_of_the_lowest_empty_state_percent": {"Pu 5f": 83, "O 2p": 13, "the rest": 4}}, "ground_state": {"method": "r²SCAN+U", "program": "dft", "energy_above_hull_meV_per_atom": 2, "magnetic_order": "antiferromagnetic"}, "notes_on_the_results": {"notes": ["The remaining notes are on the crystal's structure and ground state.", "The ground state's moments on plutonium are the spins alone, without the orbital moments that spin–orbit coupling brings. The real moments on plutonium, and their order, may be quite different, or they may vanish.", "An order of the f orbitals strains the crystal by up to 0.3% and shifts atoms by up to 0.01 Å, which is averaged out in the structure that is given.", "The electrons with a U may settle in several states, and this is the lowest that a search found in this cell.", "The ground state's band edges weren't searched for again with spin–orbit coupling, so its gap with that may be too wide."]}, "run_times": {"this_property": ["r²SCAN+U single point with density of states (40 atoms, 4×4×4 k-mesh, 8×8×8 k-mesh for the density of states, spin-polarised): 2.5 min on 16 vCPUs (AMD EPYC)."]}}